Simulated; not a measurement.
{"formula": "Tl2Au4S3", "space_group": "Pmmn", "property": "relaxed structure and formation energy", "method": {"name": "r²SCAN", "program": "our DFT code", "known_error": "On compounds other than oxides and halides in our tests, it missed measured formation enthalpies by 0.06 eV per atom and volumes by 1.6% on average. Its competing phases and elements may have used one too. Put on one zero, their energies agreed within 0.13 meV per atom in nine of ten, but about one magnetic run in fifty ended in another state."}, "notes": ["A learned potential took the relaxation's first steps, and DFT finished it. No distortion of lower symmetry was looked for, except any that an order of spins or orbitals brings, so the crystal may be unstable against one.", "The values with spin–orbit coupling rest on a further run, with no atom moved. All the others leave it out. In our tests on six compounds, our DFT code and VASP differed by 0.01 eV per atom on average in the coupling's effect on the formation energy.", "The hull is built from a list of measured and predicted phases of these elements, in the same method. Most of those were relaxed by a learned potential and then loosely by DFT, which in a few left the potential's cell as it was.", "In our tests the cohesive energies of 22 transition metals missed by 0.4 eV per atom on average, and a compound carries its elements' errors in proportion.", "Without spin–orbit coupling, which lowers free atoms of Tl, Pb, Bi and Po, the cohesive energy is too high.", "A label such as Au1 counts that element's sites, in the structure's order.", "The formation energy is relative to hcp Tl, fcc Au and orthorhombic S₈.", "Our list of phases has no other structure of this formula, so none was compared.", "The gap in r²SCAN is typically 20 to 30% too narrow, by our tests.", "With spin–orbit coupling a gap in r²SCAN is usually too narrow, so it needn't be nearer the real one than the gap without."], "caution": "Some of these results are doubtful; see the notes after them.", "structure": {"origin_choice": 2, "cell": {"a": 7.574, "b": 12.181, "c": 4.804}, "sites": [["Tl", "4f", 0.5257, 0.25, 0.2615], ["Au", "4c", 0, 0, 0], ["Au", "4e", 0.25, 0.0918, 0.5551], ["S", "2a", 0.25, 0.25, 0.8245], ["S", "4e", 0.25, 0.5568, 0.2487]], "relaxed_in": "r²SCAN", "before_relaxation": {"source": "a measured one from the Crystallography Open Database", "space_group": "Pmmn", "origin_choice": 2, "cell": {"a": 7.507, "b": 11.918, "c": 4.688}, "sites": [["Tl", "4f", 0.5298, 0.25, 0.2675], ["Au", "4c", 0, 0, 0], ["Au", "4e", 0.25, 0.0868, 0.5493], ["S", "2a", 0.25, 0.25, 0.817], ["S", "4e", 0.25, 0.567, 0.2459]]}}, "values": {"formation_energy_eV_per_atom": -0.311, "energy_above_hull_meV_per_atom": 0, "cohesive_energy_eV_per_atom": 3.28, "band_gap_eV": 1.34, "gap_is_direct": true, "least_direct_gap_eV": 1.34, "density_g_per_cm3": 9.69, "volume_Å3_per_atom": 24.62, "magnetic_order": "none", "formation_energy_with_spin_orbit_eV_per_atom": -0.273, "band_gap_with_spin_orbit_eV": 1.08, "least_direct_gap_with_spin_orbit_eV": 1.08, "dimensions_of_bonding": 3, "is_polar": false, "nearest_neighbours_Å": {"Au–S": 2.32, "Tl–S": 2.96}, "neighbours": {"Tl": "2 S at 2.96 and 3.42 Å, 4 Au (2 at 3.17 and 2 at 3.30 Å) and 1 Tl at 3.40 Å [4 more S at 3.74 to 3.80 Å]", "Au1": "2 S at 2.34 Å (180° apart), 2 Au at 3.07 Å and 2 Tl at 3.30 Å", "Au2": "2 S at 2.32 and 2.33 Å (175° apart), 2 Au at 3.07 Å and 2 Tl at 3.17 Å", "S1": "2 Au at 2.32 Å (112° apart) and 4 Tl (2 at 2.96 and 2 at 3.42 Å)", "S2": "3 Au (1 at 2.33 and 2 at 2.34 Å)"}, "lowest_mixture_of_other_formulas": [{"formula": "TlAu3S2", "space_group": "Pbcn", "share_of_atoms": 0.667, "formation_energy_eV_per_atom": -0.227, "structure_is_by_analogy": true}, {"formula": "TlAuS", "space_group": "Pmma", "share_of_atoms": 0.333, "formation_energy_eV_per_atom": -0.33, "structure_is_from": "OQMD"}], "energy_above_that_mixture_meV_per_atom": -49}, "measured": ["Measured at an unlisted temperature: a = 7.507 Å, b = 11.918 Å and c = 4.688 Å (Journal of the Chemical Society. Chemical Communications, page 1603, 1998; COD 7109280). The relaxed volume is 5.7% larger. In the measured cell, the relaxed fractional coordinates put every atom within 0.13 Å of its measured place.", "Measured on Tl2Au4S3 (phase not stated): band gap 1.63 eV (direct).", "Measured: volume 23.30 Å³/atom (diffraction)."], "notes_on_the_results": {"notes": ["Its volume ends 6% larger than in the measured structure from which it began, which is beyond the usual error.", "The relaxed crystal is itself among the listed phases, one from the Materials Project, and the Materials Project or the COD lists a sample in its space group.", "No moments survive from a start with parallel spins.", "The band gap is direct, at Γ."]}, "run_times": {"relaxation_and_ground_state": ["Our DFT code, r²SCAN single point, 3 runs (18 atoms): from 11 s (16 k-points) to 29 s (24 k-points, spin-polarised) on 4 vCPUs (AMD EPYC), summing to 66 s.", "Our DFT code, r²SCAN relaxation (18 atoms, 24 k-points, 5 steps): 9 s on 16 vCPUs (AMD EPYC).", "Our DFT code, r²SCAN single point with band energies (18 atoms, 24 k-points, bands at 62 k-points): 13 s on 16 vCPUs (AMD EPYC).", "Our DFT code, r²SCAN single point with band energies (18 atoms, 24 k-points, bands at 9 k-points): 13 s on 4 vCPUs (AMD EPYC).", "Our DFT code, r²SCAN+SOC single point with band energies, 2 runs (18 atoms, 16 k-points): 21 s (bands at 12 k-points) and 21 s (with a search for the band edges over many further k-points) on 16 vCPUs (AMD EPYC).", "Together these used 22 vCPU-minutes."]}}